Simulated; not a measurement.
{"formula": "BaCuB2O5", "space_group": "C2", "property": "relaxed structure and ground state", "method": {"name": "PBEsol", "program": "dft", "in_general": "The crystal is relaxed with density functional theory in a plane-wave PAW code, using PBEsol, a GGA functional, with spin. DFT starts from a learned potential's guess (PET-MAD or PET-OMat) where that lies near the starting structure, and from the starting structure too where the guess goes far. A few collinear magnetic orders are tried wherever a moment survives, and the relaxation keeps the starting symmetry unless such an order lowers it. All this is at 0 K, for perfectly ordered crystals, without zero-point energy, spin–orbit coupling, a Hubbard U or long-range dispersion forces."}, "structure": {"cell": {"a": 6.411, "b": 9.111, "c": 4.029, "beta": 96.61}, "sites": [["Ba", "2a", 0, 0, 0], ["Cu", "2b", 0, 0.5882, 0.5], ["B", "4c", 0.1803, 0.303, 0.4039], ["O", "2b", 0, 0.2322, 0.5], ["O", "4c", 0.1858, 0.7234, 0.7613], ["O", "4c", 0.2187, 0.4481, 0.4706]], "relaxed_in": "PBEsol", "starting_structure": "a measured one from the Crystallography Open Database", "before_relaxation": {"space_group": "C2", "cell": {"a": 6.485, "b": 9.165, "c": 3.971, "beta": 96.14}, "sites": [["Ba", "2a", 0, 0, 0], ["Cu", "2b", 0, 0.5898, 0.5], ["B", "4c", 0.1792, 0.3087, 0.4], ["O", "2b", 0, 0.238, 0.5], ["O", "4c", 0.1868, 0.7279, 0.757], ["O", "4c", 0.2137, 0.4529, 0.465]]}}, "values": {"volume_Å3_per_atom": 12.99, "density_g_per_cm3": 4.3, "formation_energy_eV_per_atom": -2.233, "band_gap_eV": 0.75, "least_direct_gap_eV": 0.93, "magnetic_order": "antiferromagnetic", "net_spin_moment_μB_per_formula_unit": 0.0, "largest_atomic_spin_moment_μB": 0.59}, "measured": ["Measured at an unlisted temperature: a = 6.485 Å, b = 9.165 Å, c = 3.971 Å and β = 96.14° (Smith and Keszler, Journal of Solid State Chemistry, 1997; COD 1510883). The relaxed volume is 0.4% smaller. In the measured cell, the relaxed fractional coordinates put every atom within 0.04 Å of its measured place."], "notes_on_the_results": {"notes": ["Relaxed BaCuB₂O₅: space group C2, 9 atoms in the primitive cell, 12.99 Å³ per atom, 4.30 g/cm³", "Neighbours: Ba has 10 O at 2.67 to 2.99 Å. Cu has 4 O (2 at 1.91 and 2 at 1.94 Å) [CuO₄, with angles of 93, 96, 101 and 143°]. B has 3 O (1 at 1.36, 1 at 1.37 and 1 at 1.42 Å). O1 has 2 B at 1.42 Å (126° apart) and 2 Ba at 2.92 Å. O2 has 1 B at 1.36 Å, 1 Cu at 1.94 Å (B–O–Cu 117°) and 2 Ba at 2.95 and 2.99 Å. O3 has 1 B at 1.37 Å, 1 Cu at 1.91 Å (B–O–Cu 123°) and 2 Ba at 2.67 and 2.80 Å. The shortest Ba–B distance is 3.29 Å and Ba–Cu 3.67 Å.", "Formation energy: −2.233 eV per atom, from bcc Ba (space group Im-3m), fcc Cu (space group Fm-3m), α-rhombohedral B (space group R-3m) and O₂ molecules.", "Magnetism: undecided, since the lowest states are too close to rank with confidence. One has a net moment of 1.0 μB per formula unit, and the results here are for another, which is antiferromagnetic, with no net moment. Spins are opposed in all of the Cu–Cu pairs at 4.03 Å and in none at 5.57 Å. The spins form alternating (001) layers, 4.0 Å apart. The moments within atomic spheres, whose radii are about 0.4 of each atom's shortest bond and so grow with it, are Cu ±0.59, O2 ±0.06, O3 ±0.07 μB.", "This is the lowest state found from nine collinear starts. On the structure relaxed from parallel spins, rougher runs with fewer k-points give the states these energies in meV per Cu, by the share of Cu–Cu pairs that are opposed: this order (all at 4.03 Å and none at 5.57 Å), −0.9; parallel, 0; all at 4.03 Å and half at 5.57 Å, +1.4; half at 4.03 Å and half at 5.57 Å, +1.8. With the full k-points, and relaxed only where that promised a gain, this state lies 0.9 meV per Cu below parallel spins. Relaxing this order promised next to no gain, so its structure is the one to which the parallel start relaxed. The gap depends on the order: in PBEsol and on the same k-points, the other state, with a net moment of 1.0 μB per formula unit, has a gap that is 0.07 eV narrower. The list leaves out further states, from +1.8 up.", "Band gap (PBEsol): 0.75 eV, indirect. The least direct gap is 0.93 eV. That is in the zone of the magnetic cell, which is twice as large as the crystal's primitive cell and folds its bands."]}, "run_times": {"this_calculation": ["PBEsol single point, 13 runs: from 6 s (9 atoms, 96 k-points, light settings) to 68 s (9 atoms, 324 k-points, spin-polarised) on 4 vCPUs (Intel Xeon), summing to 7.4 min.", "PBEsol single point, 3 runs (spin-polarised): from 10 s to 16 s (both of those: 36 atoms, 32 k-points, light settings) on 16 vCPUs (AMD EPYC), summing to 39 s.", "PBEsol relaxation (9 atoms, 175 k-points, spin-polarised, 9 steps): 30 s on 16 vCPUs (AMD EPYC).", "PBEsol single point with band energies, 2 runs (18 atoms, 160 k-points, spin-polarised): 29 s (bands at 52 k-points) and 88 s (bands at 158 k-points) on 16 vCPUs (Intel Xeon).", "Together these used 79 vCPU-minutes."]}}